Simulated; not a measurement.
{"formula": "Y12ScC7", "space_group": "R-3", "property": "orbital make-up of the electronic states", "method": {"name": "r²SCAN, with Löwdin's projections of the states", "program": "our DFT code", "known_error": "In our tests on 61 crystals, our DFT code and VASP agreed within 0.05 eV on a centre and 1 point on a share nine times in ten, but another choice of orbitals often changes a share by 10 to 60% of itself, and typically moves a centre by 0.1 eV, or by 0.3 for an early metal's d and 0.7 for a metal's p."}, "notes": ["Our DFT code projects the states on free atoms' orbitals, made orthogonal by Löwdin's method, and our own script averages over energy, so counts and shares are approximate.", "A shell's centre is the mean energy of the middle 80% of its filled states, over all its element's atoms, and its marks are the means around their 10% and 90% points. Its count includes its share of the bonds, so a formally empty shell has one too.", "Energies are from the Fermi level, and states are counted down to −17 eV. A shell may have gaps between its marks, so its centre is a mean and needn't be a level. Weight in a distant band can pull a mark far out, and the centre too.", "Densities of states are of both spins, and are converged to about 5%, except beside narrow peaks and in dips. Those at the Fermi level are averaged over about 0.1 eV, so beside a steep edge they take in its tail.", "The rest of the states lies in shells that aren't named, such as most elements' outer s, or in no orbital, as between the atoms. Most metals' empty p shells aren't projected on, so their neighbours' counts and shares take in part of that weight.", "The d shells of Y and Sc are wide enough to take in part of the neighbours' states, so their weight in the filled states and at the Fermi level can be too high."], "caution": "The crystal's structure or ground state is in some doubt; see the notes after the results.", "values": {"filled_shells": {"Y 4d": {"electrons_per_atom": 1.9, "centre_eV": null, "lower_mark_eV": null, "upper_mark_eV": -0.3}, "Sc 3d": {"electrons_per_atom": 1.5, "centre_eV": null, "lower_mark_eV": null, "upper_mark_eV": -0.4}, "C 2p": {"electrons_per_atom": 3.4, "centre_eV": -1.81, "lower_mark_eV": -3.0, "upper_mark_eV": -0.9}}, "states_at_the_fermi_level_per_eV_per_atom": 0.43, "mean_states_per_eV_per_atom_in_ranges_from_the_fermi_level": {"−1.5 to 0 eV": 0.78, "−0.3 to 0 eV": 0.53, "0 to 0.3 eV": 0.59, "0 to 1.5 eV": 0.61}, "shares_at_the_fermi_level_percent": {"Y 4d": 71, "C 2p": 8, "Sc 3d": 5, "the rest": 17}, "states_at_the_fermi_level_per_eV_per_atom_of_its_element": {"Y 4d": 0.5, "Sc 3d": 0.44, "C 2p": 0.092}}, "structure": {"cell": {"a": 13.069, "c": 8.795}, "sites": [["Y", "18f", 0.0331, 0.4453, 0.6581], ["Y", "18f", 0.0494, 0.884, 0.3223], ["Sc", "3a", 0, 0, 0], ["C", "3b", 0, 0, 0.5], ["C", "18f", 0.0534, 0.8723, 0.8341]], "relaxed_in": "r²SCAN", "starting_structure": "a calculated one from the Alexandria database"}, "ground_state": {"method": "r²SCAN", "program": "our DFT code", "energy_above_hull_meV_per_atom": 69, "magnetic_order": "ferromagnetic", "kind_of_order_is_decided_in_this_method": false}, "notes_on_the_results": {"notes": ["Part of Y 4d lies far down, among the s bands, which pull its lower mark down to −6.9 eV, and can pull its centre too, which comes out at −1.85 eV, so neither is given as a value.", "Part of Sc 3d lies far down, among the s bands, which pull its lower mark down to −6.7 eV, and can pull its centre too, which comes out at −1.80 eV, so neither is given as a value.", "Within 1.5 eV of the Fermi level the density of states, per eV and atom and averaged over about 0.1 eV, is highest (2.09) at the lower end of that range. Within 1.5 eV of the Fermi level it is lowest (0.36) at −0.95 eV.", "The remaining notes are on the crystal's structure and ground state.", "The magnetic order is undecided, since the lowest states are too close to rank with confidence. DFT often gives a metal weak moments that the real one lacks, so this one's may not be real."]}, "run_times": {"this_property": ["Our DFT code, r²SCAN single point with density of states (20 atoms, 5×5×5 k-mesh, 10×10×10 k-mesh for the density of states, spin-polarised): 94 s on 16 vCPUs (AMD EPYC)."]}}